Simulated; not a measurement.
{"formula": "ScCo3P2", "space_group": "C2/m", "property": "relaxed structure and formation energy", "method": {"name": "r²SCAN", "program": "dft", "known_error": "On magnetic metals in our tests, it missed measured formation enthalpies by 0.08 eV per atom and volumes by 2% on average. Its competing phases and elements may have used any of our builds. Put on one zero, their energies agreed within 0.13 meV per atom in nine of ten, but about one magnetic run in fifty ended in another state."}, "notes": ["A learned potential took the relaxation's first steps, and DFT finished it. No distortion of lower symmetry was looked for, except any that an order of spins or orbitals brings, so the crystal may be unstable against one.", "The hull is built from a list of measured and predicted phases of these elements, in the same method. Most of those were relaxed by a learned potential and then loosely by DFT, which in a few left the potential's cell as it was.", "In our tests the cohesive energies of 22 transition metals missed by 0.4 eV per atom on average, and a compound carries its elements' errors in proportion.", "The states at the Fermi level are averaged over about 0.1 eV.", "A label such as Sc1 counts that element's sites, in the structure's order.", "The formation energy is relative to hcp Sc (ferromagnetic in r²SCAN, unlike the real metal; the moments lower that metal by about 40 meV per Sc atom), ferromagnetic fcc Co (lower in r²SCAN than its usual form) and black P (measured enthalpies usually start from red P or else from white P, which lies higher).", "Our list of phases has no other structure of this formula, so none was compared.", "r²SCAN puts the magnetic metals Cr, Fe and Co too low in energy beside many of their compounds, so one that has been made can seem unstable, most of all where that element is among its competing phases. In our tests, the formation energies of CoSb, Co₂P, Zr₂Co, HfCo₂, FeGe, FeSi and Cr₃Si lay about 0.1 to 0.2 eV per atom above measured ones, but those of Pt's alloys with Cr or Fe (CrPt₃, FePt, FePt₃ and Fe₃Pt) lay about as far below."], "caution": "Some of these results are doubtful; see the notes after them.", "structure": {"cell": {"a": 14.491, "b": 3.542, "c": 8.845, "beta": 107.35}, "sites": [["Sc", "2a", 0, 0, 0], ["Sc", "4i", 0.1552, 0, 0.6948], ["Co", "2d", 0, 0.5, 0.5], ["Co", "4i", 0.0428, 0, 0.3311], ["Co", "4i", 0.2175, 0, 0.3928], ["Co", "4i", 0.3216, 0, 0.0362], ["Co", "4i", 0.3776, 0, 0.7934], ["P", "4i", 0.1979, 0, 0.1325], ["P", "4i", 0.3608, 0, 0.5437], ["P", "4i", 0.4616, 0, 0.2185]], "relaxed_in": "r²SCAN", "before_relaxation": {"source": "a calculated one from the Alexandria database", "space_group": "C2/m", "cell": {"a": 14.623, "b": 3.567, "c": 8.911, "beta": 107.47}, "sites": [["Sc", "2a", 0, 0, 0], ["Sc", "4i", 0.1553, 0, 0.695], ["Co", "2d", 0, 0.5, 0.5], ["Co", "4i", 0.042, 0, 0.3309], ["Co", "4i", 0.2173, 0, 0.3926], ["Co", "4i", 0.3211, 0, 0.0355], ["Co", "4i", 0.3781, 0, 0.7943], ["P", "4i", 0.1973, 0, 0.1324], ["P", "4i", 0.3609, 0, 0.5435], ["P", "4i", 0.461, 0, 0.218]]}}, "values": {"formation_energy_eV_per_atom": -0.856, "energy_above_hull_meV_per_atom": 22, "cohesive_energy_eV_per_atom": 5.02, "band_gap_eV": 0.0, "states_at_fermi_level_per_eV_per_atom": 0.34, "unenhanced_sommerfeld_coefficient_mJ_per_K2_per_mol_of_atoms": 0.8, "density_g_per_cm3": 6.52, "volume_Å3_per_atom": 12.04, "magnetic_order": "ferrimagnetic", "kind_of_order_is_decided_in_this_method": false, "net_moment_μB_per_formula_unit": 0.09, "dimensions_of_bonding": 3, "is_polar": false, "nearest_neighbours_Å": {"Co–P": 2.11, "Sc–P": 2.71}, "neighbours": {"Sc1": "6 P (2 at 2.76 and 4 at 2.80 Å), 10 Co (4 at 2.77, 2 at 2.81 and 4 at 3.23 Å) and 2 Sc at 3.54 Å [ScP₆ octahedron, angles 79 to 101°]", "Sc2": "6 P (4 at 2.71 and 2 at 2.84 Å), 11 Co at 2.81 to 3.26 Å and 2 Sc at 3.54 Å [ScP₆ trigonal prism; 1 more P at 3.61 Å]", "Co1": "4 P (2 at 2.16 and 2 at 2.38 Å), 4 Co at 2.51 Å and 4 Sc at 2.97 Å", "Co2 and Co5": "4 P at 2.15 to 2.36 Å, 5 Co at 2.43 to 2.54 Å and 3 Sc at 2.77 to 3.14 Å", "Co3": "4 P (1 at 2.11, 1 at 2.23 and 2 at 2.26 Å), 5 Co (1 at 2.43, 2 at 2.53 and 2 at 2.56 Å) and 3 Sc (2 at 2.83 and 1 at 3.06 Å) [CoP₄ tetrahedron, angles 103 to 117°]", "Co4": "4 P (1 at 2.18, 1 at 2.20 and 2 at 2.28 Å), 3 Co (1 at 2.51 and 2 at 2.66 Å) and 5 Sc (2 at 2.90, 2 at 3.23 and 1 at 3.26 Å) [CoP₄ tetrahedron, angles 102 to 114°]", "P1": "6 Co (1 at 2.20, 1 at 2.23 and 4 at 2.28 Å) and 3 Sc (1 at 2.76 and 2 at 2.84 Å)", "P2": "7 Co at 2.11 to 2.32 Å and 2 Sc at 2.71 Å", "P3": "5 Co at 2.18 to 2.38 Å and 4 Sc (2 at 2.71 and 2 at 2.80 Å)"}, "lowest_mixture_of_other_formulas": [{"formula": "ScCo5P3", "space_group": "Pnma", "share_of_atoms": 0.75, "formation_energy_eV_per_atom": -0.786, "structure_is_from": "the Materials Project"}, {"formula": "ScCoP", "space_group": "Pnma", "share_of_atoms": 0.25, "formation_energy_eV_per_atom": -1.15, "structure_is_from": "the Materials Project"}], "energy_above_that_mixture_meV_per_atom": 22}, "notes_on_the_results": {"notes": ["Through its 6 P, Sc1 shares edges with 4 Sc and 10 Co, and corners with 8 Sc (Sc–P–Sc 138 to 151°) and 12 Co. Through its 6 P, Sc2 shares faces with 2 Sc, edges with 1 Sc and 11 Co, and corners with 4 Sc (Sc–P–Sc 138 to 151°) and 14 Co. Through its 4 P, each Co shares edges with 3 to 5 Sc and 3 to 7 Co, and corners with 3 to 6 Sc and 6 to 13 Co (Co–P–Co 102 to 145°).", "The relaxed crystal is itself among the listed phases, one from Alexandria.", "The magnetic order is undecided, since the lowest states are too close to rank with confidence. DFT often gives a metal weak moments that the real one lacks, so this one's may not be real."]}, "run_times": {"relaxation_and_ground_state": ["The learned potential PET-OMat, first guess at the structure, which DFT may not use (18 atoms): 8 s on 4 vCPUs (AMD EPYC).", "r²SCAN single point, 8 runs: from 39 s (18 atoms, 240 k-points, spin-polarised, light settings) to 5.1 min (18 atoms, 648 k-points, spin-polarised) on 4 vCPUs, summing to 17 min.", "r²SCAN single point, 10 runs (spin-polarised): from 24 s (18 atoms, 288 k-points, light settings) to 2.6 min (36 atoms, 135 k-points, light settings) on 16 vCPUs, summing to 16 min.", "r²SCAN relaxation (18 atoms, 192 k-points, spin-polarised, 5 steps): 31 s on 16 vCPUs (AMD EPYC).", "r²SCAN single point with band energies (18 atoms, 648 k-points, bands at 320 k-points, spin-polarised): 82 s on 16 vCPUs (Intel Xeon).", "Together these used 5.9 vCPU-hours."]}}